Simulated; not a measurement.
{"formula": "AgAsS2", "space_group": "R-3", "property": "electric field gradients and quadrupole couplings", "method": {"name": "r²SCAN", "program": "dft", "known_error": "In our tests on 74 crystals, 83 quadrupole couplings of various elements lay typically 10% from the measured ones, and within 25% four times in five, though small ones can be far off."}, "notes": ["The gradients are for atoms at rest. Vzz is the tensor's principal value of largest size. A coupling is the size of eQVzz/h, for the isotope's tabulated quadrupole moment Q (Stone, IAEA, INDC(NDS)-0833, 2021). A site's number counts its element's sites in the structure's order.", "The remaining notes are on the crystal's structure and ground state.", "r²SCAN puts Cu's and Ag's filled d levels too high, so such a compound's gap is typically 0.6 to 1.1 eV too narrow, and can close."], "values": {"sites": {"Ag": {"Vzz_1e21_V_per_m2": -4.13, "asymmetry": 0.69}, "As": {"Vzz_1e21_V_per_m2": -18.5, "asymmetry": 0.24, "Vzz_axis": "at 45° to its shortest bond (to S)", "isotope": "75As", "quadrupole_coupling_size_MHz": 139, "highest_NQR_line_MHz": 70.1}, "S1": {"Vzz_1e21_V_per_m2": 16.2, "asymmetry": 0.36, "isotope": "33S", "quadrupole_coupling_size_MHz": 27.3, "highest_NQR_line_MHz": 13.9}, "S2": {"Vzz_1e21_V_per_m2": -14.6, "asymmetry": 0.43, "isotope": "33S", "quadrupole_coupling_size_MHz": 24.5, "highest_NQR_line_MHz": 12.6}}}, "structure": {"cell": {"a": 13.924, "c": 9.473}, "sites": [["Ag", "18f", -0.0013, 0.4144, 0.1805], ["As", "18f", 0.0443, 0.8801, 0.7995], ["S", "18f", 0.0244, 0.5839, 0.329], ["S", "18f", 0.0424, 0.8811, 0.3161]], "relaxed_in": "r²SCAN", "starting_structure": "a measured one from the Crystallography Open Database"}, "ground_state": {"method": "r²SCAN", "program": "dft", "energy_above_hull_meV_per_atom": 0, "magnetic_order": "none"}, "notes_on_the_results": {"notes": ["By Löwdin's projections, As's p orbital along the axis of Vzz holds 1.12 electrons, and the two across it 0.83 each on average. These counts move charge from anions to cations, so they compare only between sites with like neighbours, and to about 0.03 electron. In our tests such counts followed large changes of a gradient, but not always those of about 10%."]}, "run_times": {"this_property": ["r²SCAN single point with electric field gradients (24 atoms, 100 k-points): 16 s on 16 vCPUs (AMD EPYC).", "r²SCAN single point (24 atoms, 100 k-points): 16 s on 16 vCPUs (AMD EPYC).", "Together these used 8.5 vCPU-minutes."]}}